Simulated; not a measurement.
{"formula": "Tl3InO3", "space_group": "P2_1/m", "property": "effective masses", "method": {"name": "r²SCAN+rVV10 without spin–orbit coupling or phonons, as the bare bands' conductivity masses, averaged over each edge's carriers at 300 K", "program": "The DFT code and BoltzTraP2 26.3.1", "known_error": "In our tests against HSE06 with spin–orbit coupling, r²SCAN's mean masses were 8% off for the electrons of 12 semiconductors and 13% off for the holes of nine, which were mostly too light."}, "notes": ["A carrier's mass is the harmonic mean over directions.", "The distance to the next band is the least at one k-point, among the states within 0.1 eV of the edge.", "Spin–orbit coupling on its heavy atoms can change the masses markedly.", "Coordinates of k are in the reciprocal axes of the conventional cell.", "The remaining notes are on the crystal's structure and ground state.", "The gap of an oxide of Zn, Cd, In or tetravalent Sn in r²SCAN+rVV10 is often half the real one.", "With spin–orbit coupling a gap in r²SCAN+rVV10 is usually too narrow, so it needn't be nearer the real one than the gap without."], "caution": "Some of these results are doubtful; see the notes after them.", "structure": {"cell": {"a": 7.548, "b": 3.365, "c": 10.286, "beta": 91.41}, "sites": [["Tl", "2e", 0.1193, 0.25, 0.3588], ["Tl", "2e", 0.6237, 0.25, 0.8693], ["Tl", "2e", 0.6528, 0.25, 0.3566], ["In", "2e", 0.1186, 0.25, 0.894], ["O", "2e", 0.1112, 0.25, 0.6857], ["O", "2e", 0.0797, 0.25, 0.1045], ["O", "2e", 0.6926, 0.25, 0.0969]], "relaxed_in": "r²SCAN+rVV10", "starting_structure": "a calculated one from the Alexandria database"}, "values": {"electron_mass_mₑ": 0.28, "electron_masses_by_direction_mₑ": {"along b": 0.19, "at 3° from [101]": 0.33, "at 14° from [10−1]": 0.4}, "electron_density_of_states_mass_mₑ": 0.47, "effective_density_of_conduction_states_at_300_K_per_cm3": 8.1e+18, "conduction_bottom_at": "near k = (0, 0.48, 0)", "distance_to_the_next_conduction_band_eV": 0.0, "hole_mass_mₑ": 0.69, "hole_masses_by_direction_mₑ": {"along b": 0.47, "at 2° from a": 0.67, "at 2° from the normal to the ab plane": 1.4}, "hole_density_of_states_mass_mₑ": 2.1, "effective_density_of_valence_states_at_300_K_per_cm3": 7.6e+19, "valence_top_at": "near k = (0.5, 0.17, −0.5)", "distance_to_the_next_valence_band_eV": 0.0}, "ground_state": {"method": "r²SCAN+rVV10", "program": "dft", "energy_above_hull_meV_per_atom": 0, "magnetic_order": "none"}, "notes_on_the_results": {"notes": ["HSE06 puts the valence top at zone-boundary point k = (0.5, 0.5, 0), so the holes' masses may differ from these.", "The remaining notes are on the crystal's structure and ground state.", "The crystal's relaxation moved far from the starting structure."]}, "run_times": {"this_property": ["r²SCAN+rVV10 single point with band energies, 6 runs (14 atoms, 36 k-points): from 8 s (bands at 59 k-points) to 47 s (bands at 284 k-points) on 16 vCPUs (Intel Xeon), summing to 2.1 min.", "r²SCAN+rVV10 single point with band energies (14 atoms, 36 k-points, bands at 1 k-point): 19 s on 4 vCPUs (Intel Xeon).", "BoltzTraP2, band interpolation and Boltzmann transport (14 atoms, 4 bands, 745 irreducible k-points): 38 s on 4 vCPUs (Intel Xeon).", "Together these used 38 vCPU-minutes."]}}